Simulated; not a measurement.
{"material": "amorphous Hf₆₃Ta₃₇ oxide", "family": "amorphous high-κ oxides", "design": {"base": "Ta", "second": "Hf", "second_percent": 63, "third": null, "third_percent": 0, "fourth": null, "fourth_percent": 0, "nitrogen": 0}, "nominal_atomic_percent": {"Hf": 19.78, "O": 68.6, "Ta": 11.62}, "method": "One cell of this glass, which learned potentials quenched from the melt and DFT then relaxed. One cell's values scatter about the glass's. Springs kept the hot anions from pairing. So fast a quench leaves more disorder than a real glass has, and the composition may really crystallise or unmix. VASP then calculated the cells in r²SCAN+rVV10 at one k-point, without spin. A cell counts as relaxed if no force is over 0.15 eV/Å. A learned potential proposes how the ions follow a strain or a field, and directions in which it slides are pinned. That can leave one cell's modulus a fifth too high. The moduli are Voigt's averages, an upper bound. Neighbours are counted within 1.32 times the cation's usual distance to its three nearest anions, and their means are over the cations. The mean bond length averages each kind of bond's median. The formation energy is from the elements' crystals and molecules, whose runs had their own cutoff and k-meshes, with no correction. The electrons' responses are plain r²SCAN's. The spectrum is of independent electrons on a finer mesh, with the empty bands raised by HSE06's shift. Tauc's line is fitted where α is 30,000 to 200,000 per cm, and no gap is given where it ends well below the cells' lowest transitions. The index is at 633 nm, from ε∞ in a finite field, with that spectrum's dispersion.", "check_against_measurements": {"summary": "Against measurements on dense films and bulk glasses of oxides and oxynitrides, this method's mean error, and its root-mean-square error in a change, were: density 1% low and 5% (45 cases); Young's modulus 18% low and 21% (29 cases); index 1% high and 3% (34 cases); dielectric constant κ 3% low and 37% (76 cases); Tauc gap 13% low and 23% (31 cases, and 1 with no value). Over amorphous materials of all sorts, they were 1% high and 2% for 50 bond lengths, and 1% high and 13% for 53 coordination numbers. No formation energy or thermal conductivity was compared.", "properties": {"density": {"bar": "met", "least_change_taken_as_resolved": "12%"}, "Young's modulus": {"bar": "missed, with an error in a change of 21% (23% among films), against a bar of 11% and 64% for predicting no change", "least_change_taken_as_resolved": "26%"}, "refractive index": {"bar": "missed, with an error in a change of 4.1% among films, against a bar of 3.5% and 19% for predicting no change", "least_change_taken_as_resolved": "7%"}, "dielectric constant κ": {"bar": "missed, with an error in a change of 37% (45% among films), against a bar of 15% and 90% for predicting no change", "least_change_taken_as_resolved": "57%"}, "Tauc gap": {"bar": "missed, with an error in a change of 23%, against a bar of 9% and 39% for predicting no change", "least_change_taken_as_resolved": "26%"}, "mean bond length": {"bar": "missed, with an error in a change of 2.7% among films, against a bar of 2% and 22% for predicting no change", "least_change_taken_as_resolved": "4%"}, "mean coordination number": {"bar": "missed, with an error in a change of 13% (15% among films), against a bar of 10% and 69% for predicting no change", "least_change_taken_as_resolved": "17%"}}}, "atoms_in_the_cell": {"Hf": 20, "O": 70, "Ta": 12}, "density_g_per_cm3": 9.134, "youngs_modulus_gpa": 138.575, "mean_coordination": 6.25, "mean_bond_length_angstrom": 2.06, "formation_energy_ev_per_atom": -3.458, "static_dielectric_constant": 20.424, "refractive_index": 2.148, "tauc_gap_ev": 4.727, "bulk_modulus_gpa": 119.772, "shear_modulus_gpa": 53.006, "electronic_dielectric_constant": 4.457, "hse06_gap_between_levels_at_gamma_ev": 4.786, "failures": [], "structure_from_the_learned_potential": {"cubic_cell_side_angstrom": 10.929, "positions_angstrom": {"Hf": [[8.269, 4.983, 2.722], [2.911, 5.957, 2.492], [5.31, 1.271, 8.301], [7.986, 0.597, 0.883], [5.136, 6.628, 0.374], [3.077, 9.582, 9.389], [5.531, 4.297, 7.952], [3.002, 1.569, 6.146], [1.102, 6.09, 10.44], [8.807, 5.544, 8.768], [5.706, 8.99, 2.696], [3.41, 3.788, 10.853], [8.295, 7.821, 0.773], [2.488, 5.883, 5.78], [6.718, 3.75, 0.427], [5.03, 7.243, 8.163], [5.104, 9.361, 6.077], [0.025, 7.307, 2.954], [5.156, 3.583, 4.339], [8.065, 9.392, 8.73]], "O": [[9.308, 6.578, 2.016], [2.985, 0.72, 8.496], [3.772, 5.14, 4.283], [1.571, 0.567, 2.476], [5.037, 5.642, 9.469], [3.888, 8.859, 4.464], [8.984, 5.285, 6.581], [7.33, 0.382, 8.365], [10.43, 8.607, 1.071], [8.649, 0.035, 5.368], [8.734, 1.837, 10.231], [9.711, 8.82, 7.783], [7.879, 8.858, 2.701], [6.146, 4.557, 5.831], [7.341, 4.366, 9.593], [9.185, 2.497, 6.263], [3.291, 9.989, 0.493], [8.611, 3.46, 1.232], [1.722, 7.884, 9.509], [3.29, 2.377, 4.241], [6.816, 2.641, 7.767], [10.121, 5.046, 10.625], [8.224, 9.813, 10.706], [1.736, 6.657, 3.974], [3.101, 6.027, 0.362], [5.573, 7.309, 5.937], [3.468, 1.922, 0.802], [4.723, 0.342, 6.568], [7.161, 5.822, 0.999], [10.112, 5.574, 4.112], [0.339, 2.919, 1.437], [1.294, 9.882, 7.935], [0.978, 4.65, 6.116], [6.291, 1.774, 0.444], [8.822, 3.471, 4.071], [8.173, 0.999, 2.882], [7.232, 6.172, 3.94], [4.951, 4.568, 0.935], [8.293, 7.385, 9.699], [9.616, 3.536, 8.677], [10.069, 0.374, 1.191], [2.184, 10.889, 5.145], [0.511, 2.949, 4.193], [6.418, 9.619, 4.534], [2.616, 3.976, 2.069], [4.437, 7.309, 2.275], [1.355, 7.428, 6.449], [10.746, 6.454, 8.703], [1.027, 6.269, 1.543], [6.324, 8.185, 0.884], [4.224, 10.678, 2.724], [10.231, 8.852, 4.069], [6.327, 1.932, 4.885], [3.77, 8.752, 7.525], [4.968, 10.88, 9.811], [1.137, 10.469, 10.297], [1.242, 1.916, 7.007], [4.754, 3.001, 9.459], [4.309, 2.888, 6.912], [1.502, 8.954, 2.567], [9.978, 0.577, 8.152], [0.542, 2.059, 9.902], [6.233, 10.572, 1.526], [6.881, 6.068, 7.793], [4.471, 8.079, 9.905], [3.916, 5.721, 7.218], [8.232, 7.927, 5.74], [6.424, 3.826, 2.86], [1.797, 4.373, 9.868], [6.391, 8.875, 7.775]], "Ta": [[7.147, 6.29, 5.792], [4.601, 0.413, 0.732], [8.478, 9.283, 4.501], [10.145, 3.156, 10.814], [1.618, 2.516, 2.816], [8.099, 1.724, 4.569], [10.207, 4.225, 5.42], [2.674, 10.035, 3.607], [0.562, 10.193, 1.113], [0.517, 8.115, 7.926], [0.96, 0.849, 8.528], [8.655, 1.955, 8.119]]}}, "structure_relaxed_by_dft": {"cubic_cell_side_angstrom": 10.764, "positions_angstrom": {"Hf": [[8.189, 4.869, 2.713], [2.858, 5.839, 2.47], [5.09, 1.257, 8.316], [8.006, 0.559, 0.966], [5.013, 6.556, 0.347], [2.987, 9.49, 9.169], [5.403, 4.288, 7.712], [2.868, 1.556, 6.086], [0.857, 6.29, 10.468], [8.699, 5.528, 8.638], [5.683, 8.812, 2.675], [3.131, 3.735, 10.723], [8.196, 7.659, 0.684], [2.558, 5.667, 5.75], [6.557, 3.703, 0.45], [5.157, 7.263, 8.071], [5.109, 9.353, 5.96], [0.012, 7.088, 3.165], [5.076, 3.469, 4.277], [8.111, 9.492, 8.558]], "O": [[9.13, 6.567, 2.124], [2.925, 0.804, 8.232], [3.765, 5.031, 4.191], [1.576, 0.419, 2.459], [5.228, 5.599, 9.348], [3.93, 8.687, 4.401], [8.903, 5.249, 6.493], [7.093, 0.566, 8.607], [10.528, 8.178, 0.565], [8.475, 0.012, 5.61], [8.768, 1.843, 10.218], [9.589, 8.672, 7.494], [7.852, 8.783, 2.535], [6.151, 4.496, 5.674], [7.293, 3.91, 9.241], [8.948, 2.504, 6.343], [3.006, 9.877, 0.506], [8.485, 3.451, 1.215], [1.713, 7.8, 9.304], [3.251, 2.237, 4.071], [6.496, 2.526, 7.428], [9.701, 5.245, 10.56], [8.168, 9.691, 10.579], [1.757, 6.464, 4.029], [2.919, 5.933, 0.267], [5.63, 7.301, 5.861], [3.388, 1.895, 0.848], [4.69, 0.483, 6.475], [7.059, 5.733, 0.839], [9.961, 5.385, 4.119], [0.26, 2.733, 1.494], [1.292, 9.763, 7.649], [1.002, 4.521, 6.159], [6.134, 1.73, 0.329], [8.683, 3.339, 4.074], [8.299, 0.65, 3.1], [6.975, 6.074, 3.757], [4.74, 4.485, 0.909], [8.147, 7.404, 9.418], [9.65, 3.575, 8.599], [10.016, 0.056, 1.236], [2.153, 10.661, 5.105], [0.502, 2.786, 4.234], [6.431, 9.539, 4.429], [2.48, 3.881, 2.048], [4.353, 7.195, 2.236], [1.46, 7.274, 6.295], [10.602, 6.353, 8.535], [0.931, 6.078, 1.715], [6.23, 8.099, 0.828], [4.159, 10.416, 2.665], [10.272, 8.944, 3.882], [6.174, 1.776, 4.708], [3.812, 8.71, 7.398], [4.782, 10.61, 9.725], [1.053, 10.293, 9.944], [1.033, 1.884, 6.816], [4.42, 3.055, 9.184], [4.032, 3.169, 6.453], [1.566, 8.585, 2.46], [9.566, 0.546, 8.152], [0.621, 1.989, 9.749], [6.198, 10.502, 1.589], [6.845, 5.977, 7.618], [4.367, 7.986, 9.766], [3.96, 5.787, 7.191], [8.314, 7.791, 5.304], [6.337, 3.695, 2.711], [1.229, 4.291, 10.197], [6.442, 8.934, 7.604]], "Ta": [[7.166, 6.251, 5.613], [4.515, 0.387, 0.794], [8.492, 9.365, 4.279], [10.168, 3.303, 10.641], [1.607, 2.353, 2.827], [7.975, 1.637, 4.686], [10.093, 4.02, 5.474], [2.597, 9.763, 3.571], [0.736, 9.819, 0.962], [0.548, 7.983, 7.706], [0.709, 0.808, 8.326], [8.258, 2.181, 8.261]]}}, "run_times": ["melt and quench on the learned potential PET-MAD-S 1.6 (with VASP's single points, to correct its pressure), 3 runs (102 atoms): 7,140 to 12,522 s each on 4 vCPUs (AMD EPYC).", "r²SCAN+rVV10 relaxation in VASP, 6 runs (102 atoms): 361 to 688 s each on 16 vCPUs (AMD EPYC, Intel Xeon).", "r²SCAN response to a field in VASP, 4 runs (102 atoms): 1,152 to 4,706 s each on 16 vCPUs (AMD EPYC, Intel Xeon).", "r²SCAN+rVV10 force constants in VASP, 4 runs (102 atoms): 491 to 785 s each on 16 vCPUs (AMD EPYC, Intel Xeon).", "r²SCAN+rVV10 elastic constants in VASP, 6 runs (102 atoms): 1,075 to 1,514 s each on 16 vCPUs (AMD EPYC, Intel Xeon).", "HSE06 levels in VASP, 4 runs (102 atoms): 180 to 518 s each on 16 vCPUs (AMD EPYC, Intel Xeon).", "r²SCAN optical spectrum in VASP, 4 runs (102 atoms): 458 to 1,130 s each on 16 vCPUs (AMD EPYC, Intel Xeon).", "melt and quench on the learned potential PET-MAD-S 1.6, 3 runs (102 atoms): 5,418 to 5,987 s each on 4 vCPUs (Intel Xeon)."]}